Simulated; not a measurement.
{"formula": "Cd2ZnSe2S", "space_group": "Cmc2_1", "property": "effective masses", "method": {"name": "r²SCAN+rVV10 without spin–orbit coupling or phonons, as the bare bands' conductivity masses, averaged over each edge's carriers at 300 K", "program": "The DFT code and BoltzTraP2 26.3.1", "known_error": "In our tests against HSE06 with spin–orbit coupling, r²SCAN's mean masses were 8% off for the electrons of 12 semiconductors and 13% off for the holes of nine, which were mostly too light."}, "notes": ["A carrier's mass is the harmonic mean over directions.", "The distance to the next band is the least at one k-point, among the states within 0.1 eV of the edge.", "The remaining notes are on the crystal's structure and ground state.", "The gap in r²SCAN+rVV10 is typically 20 to 30% too narrow, by our tests."], "structure": {"cell": {"a": 12.505, "b": 7.166, "c": 6.708}, "sites": [["Cd", "8b", 0.1588, 0.1754, 0], ["Zn", "4a", 0, 0.3515, 0.4833], ["Se", "8b", 0.1557, 0.1793, 0.6059], ["S", "4a", 0, 0.3563, 0.1348]], "relaxed_in": "r²SCAN+rVV10", "starting_structure": "a calculated one from the Alexandria database"}, "values": {"electron_mass_mₑ": 0.14, "electron_masses_by_direction_mₑ": {"along c": 0.13, "along a": 0.13, "along b": 0.14}, "electron_density_of_states_mass_mₑ": 0.13, "effective_density_of_conduction_states_at_300_K_per_cm3": 1.2e+18, "conduction_bottom_at": "Γ", "distance_to_the_next_conduction_band_eV": 1.18, "hole_mass_mₑ": 0.89, "hole_masses_by_direction_mₑ": {"along a": 0.57, "along b": 1.0, "along c": 1.5}, "hole_density_of_states_mass_mₑ": 1.1, "effective_density_of_valence_states_at_300_K_per_cm3": 2.8e+19, "valence_top_at": "Γ", "distance_to_the_next_valence_band_eV": 0.0}, "ground_state": {"method": "r²SCAN+rVV10", "program": "dft", "energy_above_hull_meV_per_atom": 22, "magnetic_order": "none"}, "run_times": {"this_property": ["r²SCAN+rVV10 single point with band energies, 6 runs (12 atoms, 36 k-points): from 12 s (bands at 40 k-points) to 34 s (bands at 320 k-points) on 16 vCPUs (AMD EPYC), summing to 2.0 min.", "BoltzTraP2, band interpolation and Boltzmann transport (12 atoms, 5 bands, 320 irreducible k-points): 12 s on 4 vCPUs (AMD EPYC).", "Together these used 33 vCPU-minutes."]}}